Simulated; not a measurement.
{"formula": "GeSe2", "space_group": "I-42d", "property": "point defect", "of": {"defect": "Al on Ge's site"}, "method": {"name": "r²SCAN+rVV10 supercell at one k-point, searched from several starting structures in PBEsol, corrected for its size, and set against HSE06's band edges, with the energies of the states that are stable or nearly so from a larger supercell of 96 atoms", "program": "VASP 6.6.1, with our DFT code for the band edges and the permittivity, and pydefect 0.10.1 for the correction", "known_error": "Twenty-four acceptors' levels were 0.26 eV from measured ones on average, and mostly too deep, and localised holes were up to 0.8 eV too deep; formation energies were 0.5 eV off for Schottky and Frenkel pairs, nearly all in halides, and a like calculation of neutral oxygen vacancies was 0.8 eV off; those tests had no larger supercell, with which 21 acceptors' error fell from 0.22 to 0.16 eV."}, "notes": ["Charges from +1 to −1 were calculated, in a supercell of 48 atoms whose images lie 11.6 Å apart. There, at one mean-value k-point, away from Γ, VASP relaxed nine defect structures with PBEsol, and then, with r²SCAN+rVV10, the best at each charge that the defect held. A relaxation stops, often at its first step in the second functional, once it is predicted to gain under 4 meV more in the first or 8 meV in the second, and that gain is counted. One that runs out of steps may have up to 50 meV left. The size correction (after Kumagai and Oba) uses a static permittivity of 9.4 to 10.5 by axis.", "The remaining notes are on the crystal's structure and ground state.", "The gap in r²SCAN+rVV10 is typically 20 to 30% too narrow, by our tests."], "caution": "Some of these results are doubtful; see the notes after them.", "structure": {"cell": {"a": 5.796, "c": 9.631}, "sites": [["Ge", "4a", 0, 0, 0], ["Se", "8d", 0.2475, 0.25, 0.125]], "relaxed_in": "r²SCAN+rVV10", "starting_structure": "a calculated one from the Materials Project"}, "values": {"host_band_gap_eV": 2.37, "stable_charges": [0, -1], "further_charges_may_be_stable": true, "transition_levels": [{"charges": "0/-1", "above_valence_band_eV": 0.38, "below_conduction_band_eV": 2.0, "kind": "hole localised at the defect"}], "formation_energy_with_fermi_level_at_valence_band_top_eV": {"+1": 0.91, "0": 0.84, "-1": 1.22}, "formation_energy_with_fermi_level_in_mid_gap_eV": 0.03, "growth_for_these_energies": {"favours_the_defect": "most", "chemical_potentials_from_elements_at_0_K_eV": {"Al": -2.48, "Ge": -0.9}, "in_equilibrium_with": ["elemental Se", "solid Al₂Se₃ from the Materials Project"]}, "unpaired_electrons": {"0": 1, "-1": 0}}, "ground_state": {"method": "r²SCAN+rVV10", "program": "our DFT code", "energy_above_hull_meV_per_atom": 0, "magnetic_order": "none"}, "notes_on_the_results": {"notes": ["Aligned by the mean electrostatic potential, HSE06's valence-band top lies 0.26 eV below r²SCAN+rVV10's, and its conduction-band bottom 0.30 eV above r²SCAN+rVV10's, whose gap is 1.80 eV with the supercell's settings. Unless it is said below, a deep level stays put while those edges move, so its depth changes by that edge's shift.", "With r²SCAN+rVV10, VASP also relaxed the states that are stable or nearly so in a larger supercell, of 96 atoms whose images lie 15.1 Å apart, and corrected them likewise. That changed their energies by −0.20 eV at +1, +0.04 eV at 0, −0.02 eV at 0 with the hole trapped and −0.01 eV at −1. The results include those changes, while the structures, the relaxation that follows a capture and any other state's energy are the first cell's. Counting from the valence-band top, the first cell alone gave (0/−1) at 0.36 eV.", "At the level (0/−1) the hole is localised on a pair of Se that were 4.14 Å apart. Its energy is taken from the orbital that it empties, in the distorted cell with that orbital filled, since r²SCAN would spread it out, and moves with the valence-band top from r²SCAN to HSE06. It isn't known whether the defect can turn positive, since no starting structure put a second hole into the first one's distortion.", "At a charge of −1, it has 4 Se at 2.38 Å, where Ge had 4 Se at 2.37 Å. At a charge of 0 the defect has the localised hole. It is shared by two Se, which close from 4.14 to 3.89 Å and hold 37% and 22% of its orbital.", "At a charge of +1 it or the atoms near it can rearrange, but the best such structure that was found misses being stable by 0.07 eV where it comes nearest: it has 4 Se at 2.29 to 2.48 Å, where Ge had 4 Se at 2.37 Å, and lies 0.7 Å off the site, and 2 Se atoms have moved 0.8 to 0.9 Å off their sites.", "The following capture's numbers are only for information, and aren't settled, since the carrier is loosely trapped, and in GaN such a one's emission came out 0.8 eV too low. At a charge of 0 the defect can capture an electron from the conduction-band bottom, which frees 2.00 eV. The atoms then move, by 3.9 amu^½ Å in mass-weighted distance, and give 0.26 eV to phonons, so the emission peaks at 1.73 eV. Of that relaxation, 0.07 eV is the correction for the cell's size, mostly for the ions' polarisation beyond it. The motion and its forces are only those within the cell. By the forces that set off that motion, the phonons' mean energy is 25 meV, and so the Huang–Rhys factor is 11. That makes the band 0.19 eV wide at half its height in the cold, and 0.28 eV at 300 K. The two states' parabolas cross 2.9 eV up, which is the classical barrier to capture without light. Any error in HSE06's gap passes into these energies.", "With the Fermi level less than 1.15 eV below the conduction-band bottom its energy is below zero, so it would form until it had pushed the Fermi level back.", "In GaN, two holes that spread as far over their neighbours as this one still came out about 0.2 eV too deep in the larger supercell. Only the nearest neighbours are listed, so longer bonds may be left out."]}, "run_times": {"this_property": ["Our DFT code, r²SCAN single point, 2 runs (6 atoms): 5 s (75 k-points) and 11 s (245 k-points) on 4 vCPUs (Intel Xeon 6975P-C).", "Our DFT code, r²SCAN single point with band energies, 3 runs (6 atoms): from 4 s (5×5×5 k-mesh, bands at 4 k-points) to 8 s (75 k-points, bands at 29 k-points) on 4 vCPUs, summing to 18 s.", "Our DFT code, HSE06 single point with band energies (6 atoms, 75 k-points, bands at 8 k-points): 40 s on 16 vCPUs (AMD EPYC).", "Our DFT code, r²SCAN DFPT Γ-point phonons, permittivity and Born charges with their ground state (6 atoms, 5×5×5 k-mesh, 5×5×5 k-mesh for the density and further k-points of its own for the field's response): 64 s on 4 vCPUs (Intel Xeon 6975P-C).", "pydefect, finite-size charge corrections, 13 runs: 2 to 3 s each on 4 vCPUs (AMD EPYC), summing to 29 s.", "Its runs, timed or not, include those on the perfect crystal, and any on an element, but not those behind its hull of competing phases."]}}